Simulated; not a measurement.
{"formula": "Zr3Ta3N", "space_group": "Fd-3m", "property": "surface energy and work function", "of": {"face": "(1 1 0)", "terminations": ["2 Zr, with TaN at 0.59 Å beneath it as cut", "Ta, with Zr2Ta3N at 1.48 Å beneath it as cut"]}, "method": {"name": "r²SCAN on a slab", "program": "dft", "known_error": "In our r²SCAN tests, work functions were 0.2 eV too low on average and up to 0.7 (37 faces of 16 crystals), and five elements' mean surface energies within 21% of measurement; compounds' are untested."}, "notes": ["The surface stress is rough: in our test on one face of a metal, it went from 0.8 to 1.9 N/m with the mesh and the thickness.", "The cut breaks 23.1 Zr–Ta (2.99 to 3.29 Å), 17.7 Zr–Zr (3.29 to 3.37 Å), 5.3 Ta–Ta (2.73 Å) and 5.3 Zr–N (2.35 Å) bonds per nm², for the two new faces together.", "The slab's two sides differ, so its energy and stress are their means, and any pair of numbers is in the order of the terminations.", "The slab is bare and stoichiometric. A learned potential (PET-OMat) chose its cut and starting positions, from which r²SCAN relaxed it, with its middle held. A reconstruction may have been missed, and no other thickness was tried.", "The values leave out spin–orbit coupling."], "values": {"mean_surface_energy_J_per_m2": 2.04, "work_function_eV": [3.54, 3.6], "mean_tensile_surface_stress_averaged_over_directions_N_per_m": 2.2, "outer_atoms_move_out_from_slab_middle_A": [{"Zr": -0.29}, {"Ta": -0.08}]}, "structure": {"origin_choice": 2, "cell": {"a": 12.623}, "sites": [["Zr", "48f", 0.4407, 0.125, 0.125], ["Ta", "16c", 0, 0, 0], ["Ta", "32e", 0.2081, 0.2081, 0.2081], ["N", "16d", 0.5, 0.5, 0.5]], "relaxed_in": "r²SCAN", "starting_structure": "a calculated one from the Alexandria database", "slab": {"atoms": 84, "thickness_A": 13.4, "surface_cell": {"a": 8.93, "b": 12.62, "gamma": 90.0}}}, "ground_state": {"method": "r²SCAN", "program": "dft", "energy_above_hull_meV_per_atom": 85, "magnetic_order": "none"}, "notes_on_the_results": {"notes": ["Another cut of this face gives 2.14 J/m², as the mean of its two sides."]}, "run_times": {"this_property": ["The learned potential PET-OMat, first guess at the structure, which DFT may not use (28 atoms): 8 s on 4 vCPUs (Intel Xeon).", "The learned potential PET-OMat, screening and relaxations of candidate slabs, 3 runs (at most 112 atoms): from 78 s (1 face) to 4.1 min (7 faces) on 16 vCPUs (Intel Xeon), summing to 7.0 min.", "r²SCAN relaxation in a fixed cell, 5 runs (cell with vacuum): from 45 s (56 atoms, 25 k-points, 5 steps) to 5.1 min (84 atoms, 15 k-points, 6 steps) on 16 vCPUs, summing to 11 min.", "r²SCAN single point, 8 runs: from 1.7 min to 3.4 min (both of those: 56 atoms, 49 k-points, cell with vacuum) on 16 vCPUs, summing to 20 min.", "Together these used 10 vCPU-hours.", "These runs were for 5 cuts of its faces together."]}}